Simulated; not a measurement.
{"material": "amorphous Ti₅₀Bi₄₅Ge₅ oxide", "nominal_atomic_percent": {"Bi": 16.22, "Ge": 1.8, "O": 63.96, "Ti": 18.02}, "how_its_cells_were_made": "The learned potential PET-MAD-S 1.6 cooled 6 melts of about 99 atoms (starting temperature 3300 to 3800 K) at 74 to 84 K/ps, with its pressure corrected to DFT's, to 45% of their starting temperature, and then to 300 K in a few ps. VASP, in r²SCAN+rVV10 without spin, then relaxed each glass's atoms and volume at 0 K. Springs kept the hot anions from pairing. So fast a quench leaves more disorder than a real glass has, and the composition may really crystallise or unmix.", "cell": "Number 2 of 6. One cell's values scatter about the glass's.", "atoms_in_the_cell": {"Bi": 16, "Ge": 2, "O": 64, "Ti": 18}, "structure": {"method": "A learned potential's quench, last relaxed in r²SCAN+rVV10 by our DFT code.", "cubic_cell_side_angstrom": 10.996, "positions_angstrom": {"Bi": [[5.69, 6.89, 10.83], [10.77, 10.69, 2.06], [4.42, 3.49, 9.54], [4.01, 9.91, 9.44], [9.6, 7.36, 10.16], [10.62, 2.97, 4.2], [7.97, 0.21, 10.22], [1.54, 6.16, 4.05], [6.11, 1.56, 6.87], [1.84, 0.05, 4.76], [3.42, 3.44, 4.73], [0.97, 4.93, 7.99], [0.49, 10.27, 9.41], [8.72, 6.52, 5.71], [3.98, 7.4, 6.91], [4.42, 9.27, 2.0]], "Ge": [[10.27, 1.38, 7.24], [0.84, 8.19, 6.73]], "O": [[7.22, 5.69, 3.32], [2.85, 1.53, 6.06], [3.57, 1.85, 10.78], [6.9, 3.27, 7.86], [5.45, 8.12, 4.03], [8.57, 7.21, 1.24], [1.23, 4.29, 5.05], [5.16, 4.23, 3.55], [1.77, 6.69, 6.54], [0.25, 1.52, 5.62], [9.12, 2.3, 0.19], [8.93, 9.91, 1.28], [6.76, 10.27, 2.93], [4.72, 10.82, 4.56], [9.47, 1.19, 9.01], [7.61, 5.62, 7.61], [7.46, 2.65, 4.41], [4.67, 5.65, 8.09], [8.54, 9.09, 9.43], [4.5, 1.48, 8.27], [1.02, 1.96, 2.91], [9.29, 2.8, 6.86], [10.73, 10.17, 4.25], [10.59, 5.47, 1.12], [2.22, 4.76, 2.41], [5.68, 9.32, 6.68], [7.9, 4.53, 9.98], [8.51, 8.52, 3.9], [3.6, 5.79, 4.71], [2.67, 3.39, 8.42], [1.09, 3.36, 0.18], [3.79, 2.6, 2.1], [6.4, 2.01, 10.57], [10.3, 3.96, 9.22], [2.58, 0.15, 1.93], [6.57, 1.9, 2.24], [1.92, 7.01, 1.18], [2.35, 10.82, 8.29], [0.31, 8.27, 8.37], [6.03, 8.12, 9.06], [9.29, 1.08, 2.94], [7.75, 10.84, 5.15], [6.02, 6.05, 5.69], [9.97, 10.65, 6.87], [1.24, 6.07, 9.91], [8.41, 4.0, 1.92], [3.1, 8.07, 8.71], [3.44, 4.86, 0.07], [10.48, 7.98, 5.64], [5.15, 10.85, 0.75], [6.28, 8.4, 1.22], [8.22, 8.48, 6.64], [1.99, 9.31, 6.02], [0.55, 0.94, 0.19], [4.94, 3.47, 6.25], [0.68, 1.8, 8.32], [6.94, 10.94, 8.35], [9.96, 5.44, 7.19], [10.06, 5.7, 3.77], [2.21, 9.7, 10.6], [0.11, 8.53, 10.95], [4.0, 8.14, 0.08], [4.64, 6.32, 2.14], [5.88, 4.06, 1.08]], "Ti": [[9.13, 5.7, 2.25], [7.58, 3.39, 0.25], [5.11, 1.61, 0.95], [1.33, 5.15, 0.67], [2.15, 1.73, 1.33], [7.87, 8.81, 2.22], [1.98, 7.77, 10.6], [9.36, 9.67, 5.38], [2.65, 1.58, 7.82], [6.86, 3.73, 3.06], [5.95, 4.87, 7.07], [8.72, 4.17, 8.12], [7.12, 9.1, 7.99], [10.67, 2.4, 10.22], [7.62, 0.93, 3.51], [4.09, 4.59, 1.75], [6.01, 9.74, 4.86], [5.43, 6.26, 3.89]]}}, "density": {"method": "The volume that VASP's r²SCAN+rVV10 gave after the learned potential's quench.", "known_error": "It was 4% from the measured density (root mean square) in 45 oxide glasses and dense films.", "g_per_cm3": 6.71}, "thermal_conductivity": {"method": "Calculated by the harmonic theory of Allen and Feldman, in r²SCAN+rVV10 without spin, by our plane-wave PAW DFT code. That relaxed the cell's atoms again at its volume, to 0.003 eV/Å, and found its force constants by perturbation theory, at 500 eV and Γ. They were interpolated to 4×4×4 wavevectors, with the long-ranged forces of the Born charges. A mode's diffusivity sums its couplings to the others by the heat flux, and we gave that sum's delta function a Gaussian's standard deviation of 1 meV, which is four spacings of the lower half of the modes. The modes have Bose–Einstein statistics, and the structure is frozen at every temperature. Anharmonicity, the long free paths of sound waves, any electrons' heat and a film's interfaces are left out.", "known_error": "It usually reads low, and it failed its check on films. For about 55 bulk oxide glasses at room temperature, it gave a median 0.8 of the measured value, and 0.65 to 1.1 for eight in ten. About a quarter of those were measured as diffusivities, which we multiplied by our own heat capacities. For 19 oxide and nitride films the median was 0.8 too, but that range was 0.5 to 1.6, and it predicted the changes between one laboratory's films no better than assuming none. In–Zn and In–Ga–Zn oxides read 0.45 to 0.75, and no oxide of Hf or Zr could be checked. Other temperatures are nearly unchecked, and the cold values can be much lower still, as Si₃N₄'s was at 100 K.", "cautions": ["Some of these results are doubtful; see the notes after them."], "at_300_k_w_per_m_k": 0.808, "along_x_y_and_z_at_300_k_w_per_m_k": [0.883, 0.814, 0.727], "by_temperature_w_per_m_k": {"100 K": 0.369, "150 K": 0.532, "200 K": 0.656, "250 K": 0.745, "300 K": 0.808, "400 K": 0.887, "500 K": 0.931, "600 K": 0.957}, "notes_on_the_results": {"cautions": ["In this cell, some interpolated modes away from Γ are imaginary, and are left out."]}}, "dielectric_response": {"method": "Perturbation theory in r²SCAN+rVV10 by our DFT code, on a shifted 2×2×2 mesh, with the ions' part from the harmonic modes at Γ. One soft mode can dominate that part in a cell.", "known_error": "These weren't themselves checked against measurements. In 356 oxide cells both constants were a median 2% above those of a method in VASP, whose static constant erred by about 25% against measured oxides. That one was 1.6 to 1.8 times too high for five of nine films with much La or Zr, and only 0.4 to 0.6 of the four highest measured constants, those of Nb₂O₅, SrTa₂O₆, LaLuO₃ and a bismuth borate.", "electronic_dielectric_constant": 5.56, "static_dielectric_constant": 40.3, "mean_born_charges_e": {"Bi": 4.5, "Ge": 3.96, "O": -2.69, "Ti": 5.11}}, "run_times": ["r²SCAN+rVV10 relaxation, perturbation theory with a field and Allen–Feldman sums in our DFT code (100 atoms): 704 s on 16 vCPUs (AMD EPYC)."]}